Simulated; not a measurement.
{"title": "A matched pair for the selective deposition of Mo: MoOCl₄, with no inhibitor, on Mo(110) and on Ta₂O₅", "precursor": "MoOCl₄ [tetrachlorooxomolybdenum]", "co-reactant": "H₂ [hydrogen]", "series": ["Selective deposition: each precursor, with no inhibitor, on two surfaces. The first is bare Mo(110), and the second is amorphous Ta₂O₅ with 4.7 OH per nm²", "Selective deposition: MoOCl₄ [tetrachlorooxomolybdenum], with no inhibitor, on two surfaces. The first is bare Mo(110), and the second is each member in turn"], "method": "Plane-wave PAW DFT, on periodic slabs. Learned potentials quenched any glass and proposed the poses and paths, and r²SCAN+rVV10 refined the lowest, so it gives the structures, bond lengths and charges. The other functionals' energies are single points on those structures, with hybrids only where the slab has a gap. A lower pose or path may exist, and only a few sorts of first reaction were searched.", "known_errors": "Such calculations failed our test of whether they predict a measured selectivity. A kinetic rule, which we fixed beforehand, turned their energies into a call of growth on one surface, on the other, or with no selectivity. It was right for 22 of 50 published cases (44%), where always saying “no selectivity” is right for 25. Of the 25 selective cases it got 6 and had 3 backwards, and it called 9 of the other 25 selective. Where all the functionals agreed it was right for 19 of 38. On 24 further cases it got 11, as does that same guess. This tests the slabs, the energies and that rule together, and says nothing of any one energy's accuracy. The simpler comparisons of rates that are given here weren't tested themselves, and neither they nor the methods' agreement should be read as a forecast of whether or where a film grows. Each surface is one small, ideal patch, which is taken to stay as it is. A rate is that of the most reactive site that was found, however scarce, so a face with few such sites can seem as reactive as one with many. Steps, grain boundaries, dirt, later reactions, the precursor's decomposition in the gas and the growth of nuclei are left out, so a ratio of first steps' rates isn't a film's selectivity. This method's transition states missed our check against measurements: r²SCAN+rVV10 put 18 of 19, mostly of small molecules on silicon and metals, lower against the gas than experiments do, and was off by 0.38 eV on average (76% of their mean size, or 3.7 decades in a rate at 250 °C), and rev-vdW-DF2 by 0.30 eV (59%). A second check judged r²SCAN+rVV10's mean errors by pass marks that we fixed beforehand. Its measurements are mostly of small molecules, and its desorptions mostly of weakly bound ones, near 200 K. The 55 free-energy barriers to desorption from metals were 22% off, mostly too high, which passes, but is no better than guessing one value for all (rev-vdW-DF2 was 30% off, mostly too low, and misses). Without Au and Ag r²SCAN+rVV10's error is 32%, which would miss. The 31 on bare oxides and graphite were 18% off, which passes (rev-vdW-DF2 was 29% off, and misses). The 20 prefactors of desorption were 1.5 decades off, mostly too high, which only just passes, but is no better than guessing one value for all. The 16 free-energy barriers to a first reaction on metals were 26% off, mostly too low, which misses (rev-vdW-DF2 was 26% off, mostly too low, and misses). The 14 free-energy barriers to a layer's decomposition on metals were 51% off, mostly too high, which misses, and is no better than guessing one value for all (rev-vdW-DF2 was 50% off, and misses). The worst was four times too high, in a perfect layer that left its fragments no free site, and 3 more layers gave no value. The 10 chances that a precursor reacts at a collision were 4.2 decades off, too high in 8, which misses, and is no better than guessing one value for all (rev-vdW-DF2 was 4.0 decades off, too high in 8, and misses). About half of those references are our estimates from the dose that saturates a face, whereas the calculation is for its best site. The 12 chances that H₂ or CH₄ reacts at a collision with a metal were 1.6 decades off, too high in 12, which passes (rev-vdW-DF2 was 1.0 decades off, too high in 10, and passes). The 43 full layers' densities were 27% off, which misses. On metals the outcome was right for 42 of 43 molecules that react on heating, and 18 of 27 that leave whole, which misses. Another 5 of its slowest cases hadn't ended. No rate was checked for a precursor of Mo, Ru or Hf, on a native oxide, or for any precursor on a layer. The Ta₂O₅ slab isn't in its lowest form. The values here count from the slab as it was prepared, unless they say otherwise.", "definitions": "Energies are electronic ones, in eV, with no zero-point term. A binding energy, a top and a reaction energy count from the surface and the molecule apart, and are negative where they lie lower. A reaction's top is its highest saddle, or what stands in for one, and its products may lie higher still. Its barrier is that top above the whole molecule's bound state, as it's given. No barrier was searched between that state and the gas or a path's start, so the desorption barrier is taken as the binding's size. A reaction's values are those of the site where its path was followed, and its product may lie lower at another. A table of the fastest reaction's rates takes each method's own fastest at each temperature. Where an earlier saddle is given, though, it does lie between the gas and the bound state, and the top is the highest after it. A star marks what is bound to the surface, and ·H a molecule or ligand that has taken up a hydrogen.", "rates": {"about": "Rates are by transition-state theory, from each named method's energies on r²SCAN+rVV10's structures, with a value for each temperature. The spread is the range of the methods' logarithms. rev-vdW-DF2 and optB88-vdW are close kin, so their agreement shows little. Gases are ideal, with their translation, rigid rotation, symmetry number and spin. Calculated vibrations are r²SCAN+rVV10's harmonic ones, of the whole molecule and of the surface's light atoms that it engages. A small imaginary one counts as real, and any under 50 cm⁻¹ is raised to that. Estimated vibrations come from a rule of ours, which turns a gas's rigid motions into soft vibrations and is fitted to calculated ones, so their prefactors are only typical ones. On 919 calculated states, most of them outside that fit, it misses the free energy's thermal part by 12% on average (about 13-fold in a rate at 280 °C), and by far more with bulky ligands, so it's shifted to match a like calculated state where there is one. Where H₂ meets a precursor's fragment, the estimate for a top or an added product is instead the median of the like calculated ones, which misses those by 7% on average. Every site is taken to cover 0.2 nm², to match the calculated one, to ignore its neighbours and to trap each molecule that strikes it while it's empty. Desorption follows from that by detailed balance. Where an earlier saddle lies between the gas and the bound molecule, desorption has to cross that too. “At once” marks a constant over kT/h, about 10¹³ s⁻¹, where this theory fails and no spread is given. A reaction's rate is how fast an unreacted site is converted for good, if that were its only reaction. A product can fall back until its by-product leaves, or until a further step uses it up, which is assumed to take a second. Only the time that a site spends unreacted is counted, so a rate can exceed that step's. An H atom that splits off an arriving molecule on a metal is assumed not to return. The rate includes the wait for a molecule, so it can't exceed the collisions, and methods that all reach that limit may still differ on the barrier. Tunnelling, other conformers and a weakly bound molecule's free gliding are left out, so the spread isn't the whole error. These are single steps on an ideal face, and not rates of growth.", "celsius": [250, 400, 550], "pressures_Pa": {"precursor": 10, "co-reactant": 100}}, "surfaces": {"Mo(110)": {"is": "bare Mo(110)", "work_function_eV": {"r²SCAN+rVV10": 4.74}}, "Ta₂O₅": {"is": "amorphous Ta₂O₅ with 4.7 OH per nm²", "note": "This is one patch of 1.3 nm² of one glass, whose sites differ from each other and from other patches'.", "slab's_band_edges_from_the_vacuum_eV": {"r²SCAN+rVV10": {"highest_filled": -6.63, "lowest_empty": -2.87}, "HSE06-D3(BJ)": {"highest_filled": -7.41, "lowest_empty": -2.54}}}}, "precursor_on_the_clean_surfaces": {"Mo(110)": {"cell": "1.12 nm², 64 atoms before the gas, 3×3 k-points and 540 eV", "doubts": ["Some of these results are doubtful; see the notes after them."], "whole_molecule": "No adsorbed state in which it stays whole is given.", "fastest_reaction_by_r²SCAN+rVV10_at_400_C": {"equation": "MoOCl₄ → MoOCl₃* + Cl*", "doubts": ["Some of these results are doubtful; see the notes after them."], "sort": "scission of its Mo–Cl bond", "bader_charge_of_the_gas's_atoms_at_its_end_e": -2.13, "reaction_energy_eV": {"r²SCAN+rVV10": -7.1, "rev-vdW-DF2": -6.48, "optB88-vdW": -6.42, "spread": "0.68 eV (10%)"}, "vibrations": "calculated", "notes_on_the_results": {"doubts": ["No barrier was found on the path to its product, so its rate is an upper limit."]}}, "log10_rate_of_the_fastest_reaction_per_site_per_second": {"r²SCAN+rVV10": [4.2, 4.1, 4.1], "rev-vdW-DF2": [4.2, 4.1, 4.1], "optB88-vdW": [4.2, 4.1, 4.1], "spread": [0.0, 0.0, 0.0]}, "other_reactions": [{"equation": "MoOCl₄ → MoCl₄* + O*", "doubts": ["Some of these results are doubtful; see the notes after them."], "r²SCAN+rVV10": {"top_eV": -6.28, "reaction_energy_eV": -8.04}, "notes_on_the_results": {"doubts": ["Its saddle is DFT's version of a proposed path's top, and wasn't joined to the reactants and the product, so a higher one may lie on the way.", "Its reaction energy is that of a lower form of the product, to which no way was calculated."]}}], "notes_on_the_results": {"doubts": ["No bound state of the whole molecule was found.", "The search for poses also met a reacted state (MoOCl₄ → MoOCl* + Cl* + Cl* + Cl*) at about -8.4 eV in r²SCAN+rVV10, below the bound molecule and every product on the surface that is given. No path to it is given, so the molecule may be held more firmly than these values and rates suggest."]}}}, "co_reactant_on_the_clean_surface": {"Mo(110)": {"cell": "1.12 nm², 64 atoms before the gas, 3×3 k-points and 510 eV", "whole_molecule": {"held_by": "2 bonds between its H and the face's Mo", "shortest_distances_Å": {"its H to the face's Mo": 1.88}, "its_most_stretched_bond": "H–H, by 17%", "bader_charge_of_the_bound_molecule_e": -0.17, "binding_energy_eV": {"r²SCAN+rVV10": -0.5, "rev-vdW-DF2": -0.4, "optB88-vdW": -0.35, "spread": "0.15 eV (30%)"}, "vibrations": "calculated", "desorption": {"log10_prefactor_per_second_at_400_C": 14.4, "log10_rate_constant_per_second": {"r²SCAN+rVV10": [10.2, 11.2, 11.7], "rev-vdW-DF2": [11.1, 11.9, 12.3], "optB88-vdW": [11.6, 12.3, 12.6], "spread": [1.4, 1.1, 0.9]}}}, "fastest_reaction_by_r²SCAN+rVV10_at_400_C": {"equation": "H₂ → H* + H*", "doubts": ["Some of these results are doubtful; see the notes after them."], "sort": "scission of its H–H bond", "lengths_at_its_top_Å": {"H–H, parting": 1.06}, "bader_charge_of_the_gas's_atoms_at_its_end_e": -0.98, "barrier_eV": {"r²SCAN+rVV10": 0.05, "rev-vdW-DF2": 0.07, "optB88-vdW": 0.08, "spread": "0.03 eV"}, "top_eV": {"r²SCAN+rVV10": -0.45, "rev-vdW-DF2": -0.34, "optB88-vdW": -0.27, "spread": "0.18 eV (40%)"}, "reaction_energy_eV": {"r²SCAN+rVV10": -1.62, "rev-vdW-DF2": -1.41, "optB88-vdW": -1.33, "spread": "0.29 eV (18%)"}, "vibrations": "calculated", "log10_prefactor_per_second_at_400_C": 13.0, "notes_on_the_results": {"doubts": ["By r²SCAN+rVV10 at 400 °C its H could return within a second, so its rate holds only if that H is carried off."]}}, "log10_rate_of_the_fastest_reaction_per_site_per_second": {"r²SCAN+rVV10": [6.2, 6.2, 6.1], "rev-vdW-DF2": [6.2, 6.1, 6.0], "optB88-vdW": [6.2, 6.0, 5.9], "spread": [0.0, 0.2, 0.2]}}}, "co_reactant_on_what_the_precursor_leaves_at_250_C": {"Ta₂O₅": {"the_fragment": "It's the product of O–H* + MoOCl₄ → O–MoOCl₃* + HCl. The fragment is taken as given. By r²SCAN+rVV10 at 250 °C and 10 Pa it forms at 10^4.2 s⁻¹ for each site. That first reaction has doubts of its own. An atom that is called the face's may be the fragment's.", "cell": "1.27 nm², 106 atoms before the gas, 1×1 k-points and 540 eV", "whole_molecule": {"held_by": "no bond or hydrogen bond, going by distances", "shortest_distances_Å": {"its H to the face's H": 2.14}, "bader_charge_of_the_bound_molecule_e": 0.01, "binding_energy_eV": {"r²SCAN+rVV10": -0.08, "rev-vdW-DF2": -0.08, "optB88-vdW": -0.1, "HSE06-D3(BJ)": -0.11, "ωB97M-V": -0.09, "spread": "0.03 eV"}, "vibrations": "calculated", "desorption": {"log10_prefactor_per_second_at_400_C": 12.7, "log10_rate_constant_per_second": {"r²SCAN+rVV10": [13.0, 13.0, 12.9], "rev-vdW-DF2": [13.0, 13.0, 12.9], "optB88-vdW": [12.8, 12.8, 12.8], "HSE06-D3(BJ)": [12.8, 12.8, 12.8], "ωB97M-V": [12.9, 12.9, 12.8], "spread": [0.2, 0.2, 0.1]}}}, "fastest_reaction_by_r²SCAN+rVV10_at_400_C": {"equation": "MoOCl₃* + H₂ → MoHOCl₂* + HCl", "sort": "transfer of its hydrogen to the fragment's Cl", "lengths_at_its_top_Å": {"H–H, parting": 0.91, "H–Cl, forming": 1.68, "Mo–H, forming": 1.93}, "top_eV": {"r²SCAN+rVV10": 0.91, "rev-vdW-DF2": 0.93, "optB88-vdW": 1.0, "HSE06-D3(BJ)": 0.95, "ωB97M-V": 1.05, "spread": "0.14 eV (15%)"}, "desorption_barrier_of_the_by_product_eV": {"r²SCAN+rVV10": 0.43, "rev-vdW-DF2": 0.4, "optB88-vdW": 0.46, "HSE06-D3(BJ)": 0.44, "ωB97M-V": 0.3, "spread": "0.16 eV (37%)"}, "vibrations": "calculated", "log10_prefactor_per_second_at_400_C": 10.2, "notes_on_the_results": {"doubts": ["A path with a saddle 0.13 eV lower was passed over, for its poorer product or its other stages."]}}, "log10_rate_of_the_fastest_reaction_per_site_per_second": {"r²SCAN+rVV10": [-5.7, -3.6, -2.3], "rev-vdW-DF2": [-5.9, -3.8, -2.5], "optB88-vdW": [-6.5, -4.3, -2.9], "HSE06-D3(BJ)": [-6.1, -4.0, -2.6], "ωB97M-V": [-7.0, -4.7, -3.2], "spread": [1.3, 1.1, 0.9]}, "other_reactions": [{"equation": "MoOCl₃* + H₂ → MoHCl₃(OH)*", "doubts": ["Some of these results are doubtful; see the notes after them."], "r²SCAN+rVV10": {"top_eV": 1.81, "reaction_energy_eV": 0.53}, "notes_on_the_results": {"doubts": ["At 400 °C its product mostly falls back.", "Its reaction energy is that of a lower form of the product, to which no way was calculated."]}}]}}, "comparison": {"about": "These are calculated steps on ideal slabs, and no forecast of whether or where a film grows, even where the methods agree. A rule that we built on such steps called 22 of 50 published cases of selective deposition rightly (44%), where always saying “no selectivity” gets 25. What follows comes from the same states as the rates above. The precursor's uptake is how often an empty site gains it for at least a second. Where the bound molecule stays that long, every collision is assumed to count, less any that a calculated saddle before that state turns back. Otherwise it's the collisions times the chance of its likeliest reaction that leaves its central atom there. It has a range where a product can fall back or carry that atom off, or where the whole molecule, if it ignored its neighbours, would fill most sites but leaves within a second, as the further step that uses that state up takes a second or no time. Where r²SCAN+rVV10 has a by-product leave within that second, its calculated exit is the further step, and gives no range.", "log10_of_the_precursor's_uptake_on_Mo(110)_over_that_on_Ta₂O₅": {"r²SCAN+rVV10": [0.0, 0.0, 0.0], "rev-vdW-DF2": [0.0, 0.0, 0.0], "optB88-vdW": [0.0, 0.0, 0.0], "spread": [0.0, 0.0, 0.0]}, "at_400_C": "By r²SCAN+rVV10, on Mo(110) the precursor is taken up by reacting (MoOCl₄ → MoOCl₃* + Cl*), at about 10^4 s⁻¹. On Mo(110) DFT didn't search for a barrier on the way to that path's start, so the rate may be too high. On Ta₂O₅ the precursor is taken up by reacting (O–H* + MoOCl₄ → O–MoOCl₃* + HCl), at about 10^4 s⁻¹. Its calculated uptake is within tenfold on the two by all 3 methods. It's over 1 s⁻¹ on both by all 3 methods."}, "run_times": {"about": "Measured hours of all the calculations that this pair draws on, most of which other records share. A card is a GPU.", "programs": ["dft", "dft", "PET-MAD-S 1.6.0", "simple-dftd3 1.7"], "r²SCAN+rVV10": {"core_hours": 508.6, "card_hours": 0.03}, "rev-vdW-DF2": {"core_hours": 22.69}, "optB88-vdW": {"core_hours": 24.6}, "HSE06-D3(BJ)": {"core_hours": 63.68, "card_hours": 0.01}, "ωB97M-V": {"core_hours": 257.26, "card_hours": 0.01}, "searches, and other runs": {"core_hours": 193.12, "card_hours": 0.16}}}